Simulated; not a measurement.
{"formula": "CsKBaCdBi2", "space_group": "Pmc2_1", "property": "plasma frequency and Fermi velocity", "method": {"name": "r²SCAN+rVV10", "program": "The DFT code and BoltzTraP2 26.3.1", "known_error": "In our tests on 28 metals, its plasma frequencies missed the measured ones by 13% in the median and were mostly too high, most of all in the magnets Fe and FeSn, at 1.7 and 2.6 times the measured."}, "caution": "Some of these results are doubtful; see the notes after them.", "values": {"plasma_frequency_eV": null, "rms_fermi_velocity_1e5_m_per_s": null, "resistivity_times_mean_free_path_1e-16_ohm_m2": null}, "structure": {"cell": {"a": 5.22, "b": 10.832, "c": 8.604}, "sites": [["Cs", "2a", 0, 0.1478, 0], ["K", "2b", 0.5, 0.1261, 0.3335], ["Ba", "2a", 0, 0.4629, 0.328], ["Cd", "2b", 0.5, 0.3369, 0.6774], ["Bi", "2a", 0, 0.2058, 0.5838], ["Bi", "2b", 0.5, 0.3935, 0.0439]], "relaxed_in": "r²SCAN+rVV10", "starting_structure": "a calculated one from the Open Quantum Materials Database"}, "ground_state": {"method": "r²SCAN+rVV10", "program": "dft", "energy_above_hull_meV_per_atom": 28, "magnetic_order": "none"}, "notes_on_the_results": {"notes": ["BoltzTraP2 interpolated the bands from 1352 irreducible k-points. The sums over the Fermi surface are at 300 K, without spin–orbit coupling. The plasma frequency is Drude's, unscreened. All electrons are taken to have one mean free path λ, which isn't calculated. Correlations that make electrons heavier are left out. The figures below failed a check, so they are only a guide, and aren't given as values.", "The plasma frequency is 0.24 eV along a, 0.20 along c and 0.12 along b, with a root mean square of 0.19. The root-mean-square velocity is 3.39 × 10⁵ m/s. On their own k-mesh, these sums have 0.005 states per eV and atom at the Fermi level.", "The resistivity times λ is 3400 × 10⁻¹⁶ Ω m² along a, 5100 along c and 13000 along b, with a harmonic mean of 5300. A product of over 999 isn't given as a value, since it is only rough, and the k-mesh's noise can make it far too low.", "With under 0.02 states per eV and atom at the Fermi level the sums are unsure, since the k-meshes may miss or misjudge such small pockets of carriers. The valence and conduction bands overlap by next to nothing, if at all, so the number of carriers depends strongly on the temperature.", "A plasma frequency under 0.2 eV may be mostly the k-mesh's noise.", "The remaining notes are on the crystal's structure and ground state.", "The ground state's bands, in r²SCAN+rVV10, touch or overlap only slightly, and that functional can close a real gap."]}, "run_times": {"this_property": ["r²SCAN+rVV10 single point with band energies, 9 runs (12 atoms, 96 k-points): from 27 s (bands at 36 k-points) to 3.2 min (bands at 1,352 k-points) on 16 vCPUs, summing to 11 min.", "BoltzTraP2, band interpolation and Boltzmann transport, 5 runs (12 atoms, 4 bands): from 2 s (36 irreducible k-points) to 8 s (1,352 irreducible k-points) on 4 vCPUs (Intel Xeon), summing to 16 s.", "Together these used 3.0 vCPU-hours."]}}